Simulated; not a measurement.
{"formula": "MnFe(BO3)2", "space_group": "P-1", "property": "refractive index and optical absorption", "method": {"name": "r²SCAN+U by independent particles, moved to HSE06's gap, without excitons, local fields, phonons or spin–orbit coupling", "program": "dft", "known_error": "We have no test on magnets, and in our tests on 54 other crystals with direct gaps over 1.2 eV, it missed the refractive index measured below the gap by 3% on average."}, "notes": ["The onsets share the error of HSE06's gap. In our tests on 44 magnetic insulators of 3d metals, HSE06 missed the measured gap, mostly an edge of absorption, by 0.7 eV on average, and was usually too wide.", "Coordinates of k are in the reciprocal axes of the conventional cell.", "The remaining notes are on the crystal's structure and ground state.", "In our tests on oxides, the gap in r²SCAN with a U missed measured ones by 0.5 eV on average, and was about as often too wide as too narrow.", "r²SCAN+U can choose the wrong magnetic order, or give one to a crystal that really has none.", "With a U, an order of the d orbitals can distort a crystal far more than it really does."], "caution": "Some of these results are doubtful; see the notes after them.", "structure": {"cell": {"a": 4.577, "b": 4.613, "c": 5.45, "alpha": 89.64, "beta": 66.17, "gamma": 61.84}, "sites": [["Mn", "1a", 0, 0, 0], ["Fe", "1g", 0, 0.5, 0.5], ["B", "2i", 0.488, 0.7596, 0.2478], ["O", "2i", 0.1981, 0.0521, 0.2423], ["O", "2i", 0.2102, 0.236, 0.7552], ["O", "2i", 0.4762, 0.471, 0.2603]], "relaxed_in": "r²SCAN+U (U = 1.7 eV on Mn and 2.5 eV on Fe)", "starting_structure": "a calculated one from the Open Quantum Materials Database"}, "values": {"refractive_index_at_long_wavelengths": 2.07, "electronic_permittivity": 4.27, "refractive_index_at_589_nm": 2.18, "refractive_index_at_589_nm_by_polarisation": {"at 49° from b": 2.06, "at 23° from c": 2.16, "at 29° from a": 2.3}, "birefringence_at_long_wavelengths": 0.207, "birefringence_at_589_nm": 0.245, "abbe_number": null, "onset_of_direct_absorption_at_1_per_μm_eV": 2.61, "onset_above_band_gap_eV": 0.6, "onset_of_direct_absorption_at_10_per_μm_eV": 3.52, "direct_absorption_at_589_nm_per_μm": 0, "efficiency_of_an_ideal_solar_cell_0.5_μm_thick_by_direct_absorption_percent": 9.2}, "ground_state": {"method": "r²SCAN+U", "program": "dft", "energy_above_hull_meV_per_atom": 10, "magnetic_order": "ferrimagnetic"}, "notes_on_the_results": {"notes": ["Every transition is moved up by 1.35 eV, which makes the least direct gap 2.33 eV, as in HSE06. The band gap in HSE06 is 2.02 eV, and without phonons nothing is absorbed between the two.", "The transition across r²SCAN+U's least direct gap, at the zone-boundary point k = (0.5, 0, 0), is forbidden or nearly so: its Kane energy 2|p|²/m is under 0.01 eV. The first transition at that point whose mean Kane energy is 1 eV or more lies 2.77 eV higher.", "Some polarisation reaches 1 per μm at 2.51 eV, and at 2.70 eV all of them do, a spread of 0.19 eV. The first polarisation lies at 13° from c and the last at 47° from c, 51° apart.", "Up to 9 eV, the mean ε₂, smoothed, has peaks of 0.76 at 2.9 eV, 2.6 at 3.7 eV, 3.4 at 4.8 eV and 3.6 at 6.4 eV.", "The mean index rises by 0.1353 from 656 to 486 nm, for an Abbe number of 8.7, which doesn't count, since the crystal absorbs at or near those wavelengths.", "Sunlight (AM1.5G) offers 14.2 mA/cm² above the band gap of 2.02 eV, of which a film 500 nm thick on a mirror, with no reflection at its front, absorbs 5.9 by direct transitions. With only the radiative loss of a perfect absorber with that gap, a film's efficiency would be 9.2%. With so indirect a gap a real film also absorbs with a phonon's help, as silicon does, and could be far more efficient. That is as uncertain as the absorption near the edge.", "The shift exceeds the gap that it corrects, so the strength of the absorption near the edge is uncertain. Where that absorption is strong, the index is uncertain too, even at long wavelengths. In a magnet one shift for all transitions is crude, and those within an ion's own shell, which colour many such crystals, are missing.", "The remaining notes are on the crystal's structure and ground state.", "The crystal's relaxation began in space group R-3 with 10 atoms in the primitive cell, and didn't keep that symmetry."]}, "run_times": {"this_property": ["HSE06 single point with band energies (10 atoms, 100 k-points, bands at 6 k-points, spin-polarised): 48 s on 16 vCPUs (AMD EPYC).", "r²SCAN+U single point with independent-particle optics, 2 runs (10 atoms, 432 k-points, spin-polarised): 39 s (1 k-point for the optics, 23 empty bands) and 4.5 min (34 empty bands) on 16 vCPUs (AMD EPYC).", "Together these used 94 vCPU-minutes."]}}